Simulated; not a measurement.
{"formula": "Ra2Ce2O5", "space_group": "Pbam", "property": "electric field gradients and quadrupole couplings", "method": {"name": "r²SCAN+U (U = 1 eV on Ce)", "program": "dft", "known_error": "In our tests on 74 crystals, none a known magnet or with a U, 83 quadrupole couplings lay typically 10% from the measured ones, but small ones can be far off, and in four salts with nearly degenerate d orbitals Fe's Mössbauer splittings were mostly 1.6 to 3 times too large."}, "notes": ["The gradients are for atoms at rest. Vzz is the tensor's principal value of largest size. A coupling is the size of eQVzz/h, for the isotope's tabulated quadrupole moment Q (Stone, IAEA, INDC(NDS)-0833, 2021). A site's number counts its element's sites in the structure's order.", "Spin–orbit coupling is left out, which can move the gradients at and beside Ce. In our tests it moved some heavy elements' by next to nothing, and Bi's in Bi₂Se₃ by over half.", "We haven't compared a gradient at Ra with measurement, so the known error doesn't cover it.", "The gradients are those of the magnetic state, whose order, uneven filling of the orbitals or slight distortion can give a site a gradient or an asymmetry that the structure's symmetry forbids. Where it makes a site's atoms differ, the largest is given. An NQR line leaves out the hyperfine field of that order, which would split it.", "The remaining notes are on the crystal's structure and ground state.", "Nearly all the compounds of Ra from which the hull is built are copies of like elements' compounds, so a missing competing phase is likelier than usual.", "In our tests on UO₂, CeO₂ and CeF₃, the gap in r²SCAN+U was about 1 to 3 eV too narrow (against the measured gaps in Chen and Kaltsoyannis, J. Phys. Chem. C 126, 11426, 2022; Lukens et al., Chemical Science, 2023; and Itoh et al., Journal of Luminescence, 2009).", "r²SCAN+U can choose the wrong magnetic order, or give one to a crystal that really has none."], "caution": "The crystal's structure or ground state is in some doubt; see the notes after the results.", "values": {"sites": {"Ra": {"Vzz_1e21_V_per_m2": 25.1, "asymmetry": 0.32}, "Ce": {"Vzz_1e21_V_per_m2": null}, "O1": {"Vzz_1e21_V_per_m2": -2.7, "asymmetry": 0.57, "Vzz_axis": "towards a neighbouring Ce", "isotope": "17O", "quadrupole_coupling_size_MHz": 1.67, "highest_NQR_line_MHz": 0.474}, "O2": {"Vzz_1e21_V_per_m2": 1.76, "asymmetry": 0.78, "Vzz_axis": "at 75° to its shortest bond (to Ce)", "isotope": "17O", "quadrupole_coupling_size_MHz": 1.09, "highest_NQR_line_MHz": 0.298}, "O3": {"Vzz_1e21_V_per_m2": -1.47, "asymmetry": 0.67, "Vzz_axis": "towards a neighbouring Ce", "isotope": "17O", "quadrupole_coupling_size_MHz": 0.908, "highest_NQR_line_MHz": 0.254}}}, "structure": {"cell": {"a": 6.399, "b": 12.852, "c": 4.481}, "sites": [["Ra", "4g", 0.246, 0.11, 0], ["Ce", "4h", 0.2496, 0.3632, 0.5], ["O", "2b", 0, 0, 0.5], ["O", "4g", 0.1828, 0.4021, 0], ["O", "4h", 0.0856, 0.7104, 0.5]], "relaxed_in": "r²SCAN+U (U = 1 eV on Ce)", "starting_structure": "a guess, made by putting other elements into another crystal's structure, with its cell estimated from like compounds, by learned potentials and a fit to DFT's volumes"}, "ground_state": {"method": "r²SCAN+U", "program": "dft", "energy_above_hull_meV_per_atom": 44, "magnetic_order": "antiferromagnetic"}, "notes_on_the_results": {"notes": ["In 10²¹ V/m², Vzz comes out as +11.4 (asymmetry 0.33) at Ce. That isn't given as a value, since the f shell may be partly filled, and this calculation can't be relied on for which of its orbitals are filled.", "By Löwdin's projections, O1's p orbital along the axis of Vzz holds 1.65 electrons, and the two across it 1.66 each on average; O2's p orbital along the axis of Vzz holds 1.64 electrons, and the two across it 1.65 each on average; O3's p orbital along the axis of Vzz holds 1.62 electrons, and the two across it 1.65 each on average. These counts move charge from anions to cations, so they compare only between sites with like neighbours, and to about 0.03 electron. In our tests an imbalance of under 0.2 electron followed the gradient poorly.", "The remaining notes are on the crystal's structure and ground state.", "The electrons with a U may settle in several states, and this is the lowest that a search found in this cell."]}, "run_times": {"this_property": ["r²SCAN+U single point with electric field gradients (18 atoms, 96 k-points, spin-polarised): 3.9 min on 16 vCPUs (Intel Xeon).", "r²SCAN+U single point (18 atoms, 96 k-points, spin-polarised): 4.5 min on 16 vCPUs (Intel Xeon).", "Together these used 2.2 vCPU-hours."]}}